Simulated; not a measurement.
{"formula": "Ti5Ni4Ir", "space_group": "P4/mmm", "property": "relaxed structure and formation energy", "method": {"name": "r²SCAN", "program": "dft", "known_error": "On alloys and other crystals with few anions or none in our tests, it missed measured formation enthalpies by 0.05 eV per atom and volumes by 1.5% on average. Its competing phases and elements may have used any of our builds. Put on one zero, their energies agreed within 0.13 meV per atom in nine of ten, but about one magnetic run in fifty ended in another state."}, "notes": ["A learned potential took the relaxation's first steps, and DFT finished it. No distortion of lower symmetry was looked for, except any that an order of spins or orbitals brings, so the crystal may be unstable against one.", "The values with spin–orbit coupling rest on a further run, with no atom moved and the spins started along c. All the others leave it out.", "The hull is built from a list of measured and predicted phases of these elements, in the same method. Most of those were relaxed by a learned potential and then loosely by DFT, which in a few left the potential's cell as it was.", "In our tests the cohesive energies of 22 transition metals missed by 0.4 eV per atom on average, and a compound carries its elements' errors in proportion.", "The states at the Fermi level are averaged over about 0.1 eV.", "A label such as Ti1 counts that element's sites, in the structure's order.", "The formation energy is relative to ω-Ti (lower in r²SCAN than its usual form), ferromagnetic fcc Ni and fcc Ir.", "Our list of phases has no other structure of this formula, so none was compared.", "r²SCAN can give a metal moments that are too large, or that the real one lacks, and can choose the wrong order."], "caution": "Some of these results are doubtful; see the notes after them.", "structure": {"cell": {"a": 2.963, "c": 15.661}, "sites": [["Ti", "1a", 0, 0, 0], ["Ti", "2g", 0, 0, 0.1976], ["Ti", "2g", 0, 0, 0.3932], ["Ni", "2h", 0.5, 0.5, 0.089], ["Ni", "2h", 0.5, 0.5, 0.3059], ["Ir", "1d", 0.5, 0.5, 0.5]], "relaxed_in": "r²SCAN", "before_relaxation": {"source": "a calculated one from the Alexandria database", "space_group": "P4/mmm", "cell": {"a": 3.012, "c": 15.341}, "sites": [["Ti", "1a", 0, 0, 0], ["Ti", "2g", 0, 0, 0.1955], ["Ti", "2g", 0, 0, 0.3912], ["Ni", "2h", 0.5, 0.5, 0.0965], ["Ni", "2h", 0.5, 0.5, 0.294], ["Ir", "1d", 0.5, 0.5, 0.5]]}}, "values": {"formation_energy_eV_per_atom": -0.46, "energy_above_hull_meV_per_atom": 67, "cohesive_energy_eV_per_atom": 5.38, "band_gap_eV": 0.0, "states_at_fermi_level_per_eV_per_atom": 0.78, "unenhanced_sommerfeld_coefficient_mJ_per_K2_per_mol_of_atoms": 1.83, "density_g_per_cm3": 8.04, "volume_Å3_per_atom": 13.75, "magnetic_order": "antiferromagnetic", "kind_of_order_is_decided_in_this_method": false, "net_moment_μB_per_formula_unit": 0.0, "formation_energy_with_spin_orbit_eV_per_atom": -0.46, "band_gap_with_spin_orbit_eV": 0.0, "states_at_fermi_level_with_spin_orbit_per_eV_per_atom": 0.78, "dimensions_of_bonding": 3, "is_polar": false, "nearest_neighbours_Å": {"Ti–Ni": 2.5, "Ti–Ir": 2.68}, "neighbours": {"Ti1": "8 Ni at 2.52 Å and 6 Ti (4 at 2.96 and 2 at 3.09 Å)", "Ti2": "8 Ni at 2.70 Å and 6 Ti (4 at 2.96, 1 at 3.06 and 1 at 3.09 Å)", "Ti3": "4 Ni at 2.50 Å, 4 Ir at 2.68 Å and 6 Ti (4 at 2.96, 1 at 3.06 and 1 at 3.35 Å)", "Ni1": "8 Ti (4 at 2.52 and 4 at 2.70 Å) and 5 Ni (1 at 2.79 and 4 at 2.96 Å)", "Ni2": "8 Ti (4 at 2.50 and 4 at 2.70 Å), 4 Ni at 2.96 Å and 1 Ir at 3.04 Å", "Ir": "8 Ti at 2.68 Å, 4 Ir at 2.96 Å and 2 Ni at 3.04 Å"}, "lowest_mixture_of_other_formulas": [{"formula": "TiNi", "space_group": "Cmcm", "share_of_atoms": 0.5, "formation_energy_eV_per_atom": -0.4, "structure_is_from": "the Materials Project"}, {"formula": "Ti2Ir", "space_group": "I4/mmm", "share_of_atoms": 0.3, "formation_energy_eV_per_atom": -0.781, "structure_is_by_analogy": true}, {"formula": "TiNi3", "space_group": "P6_3/mmc", "share_of_atoms": 0.2, "formation_energy_eV_per_atom": -0.465, "structure_is_from": "the Materials Project"}], "energy_above_that_mixture_meV_per_atom": 67}, "notes_on_the_results": {"notes": ["The magnetic order is undecided, since the lowest states are too close to rank with confidence."]}, "run_times": {"relaxation_and_ground_state": ["The learned potential PET-OMat, first guess at the structure, which DFT may not use (10 atoms): 7 s on 4 vCPUs (Intel Xeon).", "r²SCAN single point, 5 runs (10 atoms): from 14 s (288 k-points, light settings) to 40 s (288 k-points, spin-polarised, light settings) on 4 vCPUs (Intel Xeon), summing to 2.1 min.", "r²SCAN single point, 9 runs (spin-polarised): from 10 s (20 atoms, 144 k-points, light settings) to 49 s (40 atoms, 108 k-points, light settings) on 16 vCPUs, summing to 3.9 min.", "r²SCAN relaxation (10 atoms, 324 k-points, spin-polarised, 11 steps): 50 s on 16 vCPUs (AMD EPYC).", "r²SCAN single point, 4 runs (20 atoms, 144 k-points, spin-polarised, light settings): 19 to 36 s each on 16 vCPUs, summing to 1.9 min.", "r²SCAN single point with band energies (10 atoms, 676 k-points, bands at 169 k-points, spin-polarised): 38 s on 16 vCPUs (Intel Xeon).", "r²SCAN single point with density of states (10 atoms, 162 k-points, 1,296-point k-mesh for the density of states, spin-polarised): 15 s on 16 vCPUs (AMD EPYC).", "r²SCAN+SOC single point with density of states (10 atoms, 162 k-points, 1,296-point k-mesh for the density of states): 42 s on 16 vCPUs (AMD EPYC).", "Together these used 2.3 vCPU-hours."]}}